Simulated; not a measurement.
{"formula": "Ca2TeI2", "space_group": "R-3m", "property": "effective masses", "method": {"name": "r²SCAN+rVV10 without spin–orbit coupling or phonons, as the bare bands' conductivity masses, averaged over each edge's carriers at 300 K", "program": "The DFT code and BoltzTraP2 26.3.1", "known_error": "In our tests against HSE06 with spin–orbit coupling, r²SCAN's mean masses were 8% off for the electrons of 12 semiconductors and 13% off for the holes of nine, which were mostly too light."}, "notes": ["A carrier's mass is the harmonic mean over directions.", "The distance to the next band is the least at one k-point, among the states within 0.1 eV of the edge.", "Spin–orbit coupling on its heavy atoms can change the masses markedly.", "Spin–orbit coupling splits a degenerate valence top, and can make the holes' density-of-states mass lighter.", "Values are capped at 50 mₑ. A heavier mass is only rough, and the interpolation's noise can make it far too light.", "Coordinates of k are in the reciprocal axes of the conventional cell.", "The remaining notes are on the crystal's structure and ground state.", "The gap in r²SCAN+rVV10 is typically 20 to 30% too narrow, by our tests.", "With spin–orbit coupling a gap in r²SCAN+rVV10 is usually too narrow, so it needn't be nearer the real one than the gap without."], "structure": {"cell": {"a": 4.477, "c": 31.881}, "sites": [["Ca", "6c", 0, 0, 0.3912], ["Te", "3a", 0, 0, 0], ["I", "6c", 0, 0, 0.2203]], "relaxed_in": "r²SCAN+rVV10", "starting_structure": "a calculated one, made by putting other elements into a structure from the Materials Project or the Crystallography Open Database and relaxing it with the learned potential PET-OMat"}, "values": {"electron_mass_mₑ": 0.72, "electron_masses_by_direction_mₑ": {"in the ab plane": 0.48, "along c": "over 50"}, "electron_density_of_states_mass_mₑ": 3.3, "effective_density_of_conduction_states_at_300_K_per_cm3": 1.5e+20, "conduction_bottom_at": "zone-boundary point k = (0, 0.5, 1)", "distance_to_the_next_conduction_band_eV": 1.16, "hole_mass_mₑ": 1.0, "hole_masses_by_direction_mₑ": {"in the ab plane": 0.72, "along c": 13}, "hole_density_of_states_mass_mₑ": 2.2, "effective_density_of_valence_states_at_300_K_per_cm3": 8.4e+19, "valence_top_at": "Γ", "distance_to_the_next_valence_band_eV": 0.0}, "ground_state": {"method": "r²SCAN+rVV10", "program": "dft", "energy_above_hull_meV_per_atom": 1, "magnetic_order": "none"}, "notes_on_the_results": {"notes": ["Electrons, whose edge lies at the zone-boundary point k = (0, 0.5, 1): 0.48 mₑ in the ab plane and 140 along c, with a harmonic mean of 0.72. Their density-of-states mass, with all bands and valleys, is 3.26 mₑ. At the edge's own wavevector, the next band lies 1.45 eV higher. Among the states within 0.1 eV of the edge, that vertical distance falls to about 1.16 eV.", "Two bands meet at the valence top, to within 5 meV."]}, "run_times": {"this_property": ["r²SCAN+rVV10 single point with band energies (5 atoms, 50 k-points, bands at 48 k-points): 13 s on 4 vCPUs (AMD EPYC).", "r²SCAN+rVV10 single point with band energies, 5 runs (5 atoms, 50 k-points): from 5 s (bands at 257 k-points) to 7 s (bands at 320 k-points) on 16 vCPUs (AMD EPYC), summing to 30 s.", "BoltzTraP2, band interpolation and Boltzmann transport (5 atoms, 4 bands, 725 irreducible k-points): 29 s on 4 vCPUs (Intel Xeon).", "Together these used 11 vCPU-minutes."]}}